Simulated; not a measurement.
{"formula": "CaInIrO6", "space_group": "P-31c", "property": "electric field gradients and quadrupole couplings", "method": {"name": "r²SCAN", "program": "dft", "known_error": "These runs use the DFT code's usual PAW data, as the ground state did."}, "notes": ["The gradients are for atoms at rest. Vzz is the tensor's principal value of largest size. A coupling is the size of eQVzz/h, for the isotope's tabulated quadrupole moment Q (Stone, IAEA, INDC(NDS)-0833, 2021).", "Spin–orbit coupling is left out, which can move the gradients at and beside In and Ir. In our tests it moved some heavy elements' by next to nothing, and Bi's in Bi₂Se₃ by over half.", "The gradients are those of the magnetic state, whose order, uneven filling of the orbitals or slight distortion can give a site a gradient or an asymmetry that the structure's symmetry forbids. Where it makes a site's atoms differ, the largest is given. An NQR line leaves out the hyperfine field of that order, which would split it.", "The gradient at Ir depends on how its open d shell is filled, which spin–orbit coupling, left out here, can change. In our tests on four salts of Fe with nearly degenerate d orbitals, the splittings were mostly 1.6 to 3 times too large.", "The remaining notes are on the crystal's structure and ground state.", "Without a U, r²SCAN can turn an insulating oxide or halide with moments into a metal.", "The magnetic orders were compared without spin–orbit coupling, which is strong on Ir, and can change which is lowest.", "r²SCAN can give a metal moments that are too large, or that the real one lacks, and can choose the wrong order."], "caution": "Some of these results are doubtful; see the notes after them.", "values": {"sites": {"Ca": {"Vzz_1e21_V_per_m2": 0.63, "asymmetry": 0.0, "isotope": "43Ca", "quadrupole_coupling_size_MHz": 0.626, "highest_NQR_line_MHz": 0.134}, "In": {"Vzz_1e21_V_per_m2": 6.06, "asymmetry": 0.0, "isotope": "115In", "quadrupole_coupling_size_MHz": 113, "highest_NQR_line_MHz": 18.8}, "Ir": {"Vzz_1e21_V_per_m2": 11.0, "asymmetry": 0.0, "Vzz_axis": "along c", "isotope": "191Ir", "quadrupole_coupling_size_MHz": 218, "highest_NQR_line_MHz": 109}, "O": {"Vzz_1e21_V_per_m2": 5.42, "asymmetry": 0.53, "isotope": "17O", "quadrupole_coupling_size_MHz": 3.35, "highest_NQR_line_MHz": 0.959}}}, "structure": {"cell": {"a": 5.391, "c": 9.562}, "sites": [["Ca", "2b", 0, 0, 0], ["In", "2c", "1/3", "2/3", 0.25], ["Ir", "2d", "2/3", "1/3", 0.25], ["O", "12i", 0.0361, 0.3825, 0.638]], "relaxed_in": "r²SCAN", "starting_structure": "a calculated one from the Alexandria database"}, "ground_state": {"method": "r²SCAN", "program": "dft", "energy_above_hull_meV_per_atom": 120, "magnetic_order": "ferromagnetic"}, "notes_on_the_results": {"notes": ["By Löwdin's projections in the DFT code, Ir's d orbitals hold 6.44 electrons, and dxy + dx²−y² − (dxz + dyz)/2 − dz² is +0.05, with z along the axis of Vzz. These counts move charge from anions to cations, so they compare only between sites with like neighbours, and to about 0.03 electron. A positive imbalance makes Vzz more positive, but uneven p orbitals, which aren't counted, often outweigh it.", "The gradient at Ir is less sure than the known error says.", "At Ca, In and O, a coarser mesh of k-points may change the gradient by up to a quarter, or by 0.04 × 10²¹ V/m² where it is small.", "The remaining notes are on the crystal's structure and ground state.", "The Ir ions lie on a symmetry axis and, by a rough count from the net moment, may have their d level partly filled. Uniform strains that split it led to no clearly lower state, but no run started from a Jahn–Teller distortion that alternates from ion to ion. So r²SCAN could have missed a gap that needs such a distortion, or an order of the orbitals or charges."]}, "run_times": {"this_property": ["r²SCAN single point with electric field gradients (18 atoms, 1,008 k-points, spin-polarised): 44 s on 16 vCPUs (Intel Xeon).", "r²SCAN single point with electric field gradients on a coarser k-mesh as a check (18 atoms, 486 k-points, spin-polarised): 93 s on 4 vCPUs (Intel Xeon).", "r²SCAN single point (18 atoms, 600 k-points, spin-polarised): 43 s on 16 vCPUs (AMD EPYC).", "Together these used 29 vCPU-minutes."]}}